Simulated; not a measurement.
{"reaction": "MoI3 + SiH4 → MoHI2 + SiH3I", "what": "Exchange of I in molybdenum triiodide with SiH4, giving the hydride and SiH3–I, in the gas", "about": "Each species is calculated as one uncharged molecule in vacuum, in its lowest form found, whatever its form in a real solid, liquid or vapour. Molecules are chosen to fill series, and some have never been made.", "series": ["Exchange of I in MI3 with SiH4, giving the hydride and SiH3–I, in the gas", "Exchange of I in MoI3 with a co-reactant, in the gas"], "method": {"program": "The DFT code, in Gaussian basis sets, with all electrons and scalar relativity (X2C).", "structures": "Shapes, conformers and spins were searched with the learned potential OrbMol-v2. The lowest few of each spin were then relaxed in PBE0-D3(BJ), which also gave the harmonic vibrations. That used x2c-TZVPPall on C and H, and the energies' basis on other atoms.", "energies": "Single points on those structures, each with a search for lower electronic states, in x2c-TZVPPall (quadruple zeta from K on) with added diffuse functions, and with no counterpoise correction. Open shells are unrestricted, and so is a singlet where that lowers it. Each species has the spin that is lowest in ωB97M-V, which is the main method. ωB97M(2) is a double hybrid. Its second-order term can fail badly for a partly filled d shell, above all in the first row.", "CCSD(T)": "On restricted Hartree–Fock orbitals, in x2c-TZVPPall, plus MP2's change on going to x2c-QZVPPall with added diffuse functions. Hf to Hg instead have cc-pwCVTZ-PP and cc-pwCVQZ-PP, with core potentials. The valence is correlated, with any shells just under it, and the rest is frozen. It isn't extrapolated to a complete basis.", "thermal_terms": "An ideal gas at 1 bar, of rigid rotors with PBE0-D3(BJ)'s unscaled harmonic vibrations. The entropy of modes under about 100 cm⁻¹ is damped by Grimme's formula. Only one conformer counts, so entropies and free energies of floppy molecules are rough. All the methods share these terms, and the spin–orbit shift.", "charges_and_bond_orders": "Intrinsic charges and spin populations come from the DFT code's own form of intrinsic atomic orbitals, and bond orders are Wiberg–Mayer indices in similar orbitals.", "spin_orbit_coupling": "Its shift is that of self-consistent two-component PBE0, in a triple-zeta basis with spin–orbit core potentials on heavy atoms. A light degenerate radical has its first-order lowering instead, and a free F, Cl or Br atom has its hydride's shift plus that lowering (an atom's from the DFT code's built-in PBE atom)."}, "check_against_measurements": "This reaction counts as unchecked, as the check had too few cases like it. On 30 measured exchange enthalpies (nearly all the mean, per ligand, of replacing all of a centre's halides, methyls or hydrides with HF or water), ωB97M-V is off by a mean of 5 kJ/mol (11%), and passes the marks that were set beforehand.", "check_of_the_search": "Of 139 random reactions that were searched again, with 2.5 times the effort and other random starts, 0 of 263 species and 2 of 32 saddles came out over 4 kJ/mol lower. The largest fall in a barrier was 41 kJ/mol (13%). The reaction enthalpies moved by a mean of 0.1 kJ/mol (0.04%). That leaves out 1 whose repeat hadn't ended.", "products_less_reactants": {"enthalpy_at_298_K_kJ_per_mol": {"ωB97M-V": 82.9, "PBE0-D3(BJ)": 88.5, "r²SCAN-D4": 89.6, "ωB97M(2)": 101.5, "CCSD(T)": 96.5}, "agreement": "The 5 values agree on its sign. They span 19 kJ/mol, or 22% of ωB97M-V's.", "its_parts_kJ_per_mol": {"ωB97M-V electronic energy": 85.7, "spin–orbit shift": 1.2, "PBE0-D3(BJ) zero-point energy": -2.1, "heating to 298 K": -1.9}, "PBE0-D3(BJ)_entropy_at_298_K_J_per_mol_K": 40, "ωB97M-V_Gibbs_energy_at_1_bar_kJ_per_mol": {"298 K": 71, "500 K": 61, "700 K": 50}, "D3(BJ)_dispersion's_part_of_PBE0's_value_kJ_per_mol": 3.4}, "barrier": {"path": "One step, in the reactant's spin, in which one molecule of silane passes a hydrogen to the centre and takes the ligand, through a four-membered ring. No other mechanism was searched, and one may be faster. Oxidative addition followed by reductive elimination, a common path on a centre with d electrons to spare, wasn't searched.", "search": "It's the lowest found in 16 tries with the learned potential OrbMol-v2, refined in PBE0-D3(BJ). It was followed downhill to both sides in PBE0-D3(BJ) too.", "check_against_measurements": "This kind of step is unchecked, as the check had no such case. A check on 9 measured activation energies (of β-hydride elimination from alkyls of B, Al and Ga, and of the decay of SiH4, Si2H6 and GeH4) missed its marks, as only 5 gave a saddle in PBE0. With ωB97M-V added for such saddles, 9 of the same cases give one, and ωB97M-V is off by a mean of 10 kJ/mol (6.3%), and most on Si2H6, whose saddle lies under its products. Its changes between like molecules are 83% off, and too few are clear for a verdict.", "notes": ["In enthalpy the saddle lies below the separate products, so parting those takes more than this barrier."], "from_the_separate_reactants_to_the_saddle_without_tunnelling": {"enthalpy_at_298_K_kJ_per_mol": {"ωB97M-V": 44.7, "PBE0-D3(BJ)": 29.2, "r²SCAN-D4": 38.5, "ωB97M(2)": 46.9, "CCSD(T)": 48.2}, "agreement": "The 5 values agree on its sign. They span 19 kJ/mol, or 43% of ωB97M-V's.", "its_parts_kJ_per_mol": {"ωB97M-V electronic energy": 44.4, "spin–orbit shift": -0.9, "PBE0-D3(BJ) zero-point energy": 5.2, "heating to 298 K": -4.0}, "PBE0-D3(BJ)_entropy_at_298_K_J_per_mol_K": -144, "ωB97M-V_Gibbs_energy_at_1_bar_kJ_per_mol": {"298 K": 88, "500 K": 117, "700 K": 147}, "D3(BJ)_dispersion's_part_of_PBE0's_value_kJ_per_mol": -20.0}, "saddle_in_PBE0-D3(BJ)": {"imaginary_wavenumber_cm⁻¹": 217, "breaking": [{"bond": "Si–H", "length_Å": 1.709, "order": 0.42}, {"bond": "Mo–I", "length_Å": 2.749, "order": 0.64}], "forming": [{"bond": "Mo–H", "length_Å": 1.758, "order": 0.47}, {"bond": "I–Si", "length_Å": 2.87, "order": 0.42}], "moving_hydrogen's_intrinsic_charge_e": -0.08, "centre's_intrinsic_charge_e": 0.6, "atoms_Å": "Mo 0.000 0.000 0.000; I 0.423 0.557 -2.542; I 1.600 1.781 1.071; I -0.067 -1.671 2.182; Si -2.315 -0.811 0.619; H -1.400 0.610 0.872; H -1.621 -1.040 -0.744; H -3.480 0.105 0.536; H -2.844 -2.115 1.066"}}, "rates": {"method": "Transition-state theory for this one path, with no tunnelling or recrossing, for a free precursor molecule in 100 Pa of the co-reactant. It's capped where the step or its reverse would outrun the collisions of hard spheres 5 Å across. Oxidative addition followed by reductive elimination, a common path on a centre with d electrons to spare, wasn't searched. It's the forward rate alone, in the high-pressure limit, so a small molecule at a reactor's pressure can be far slower, and a surface far faster. The rates aren't checked against measurements, and an error of 10 kJ/mol changes one 8-fold at 300 °C. The methods share their entropies, whose error can be tenfold too, and isn't in the spread.", "200 °C": {"log10_of_the_rate_per_s": {"ωB97M-V": -2.5, "PBE0-D3(BJ)": -0.9, "r²SCAN-D4": -1.8, "ωB97M(2)": -2.8, "CCSD(T)": -2.9}, "spread_across_methods_in_powers_of_ten": 2.0, "in_ωB97M-V": {"set_by": "the saddle", "ΔH_kJ_per_mol": 45, "log10_of_the_prefactor_of_exp(−ΔH/RT)_per_s": 2.5}}, "300 °C": {"log10_of_the_rate_per_s": {"ωB97M-V": -1.6, "PBE0-D3(BJ)": -0.2, "r²SCAN-D4": -1.0, "ωB97M(2)": -1.8, "CCSD(T)": -1.9}, "spread_across_methods_in_powers_of_ten": 1.7, "in_ωB97M-V": {"set_by": "the saddle", "ΔH_kJ_per_mol": 46, "log10_of_the_prefactor_of_exp(−ΔH/RT)_per_s": 2.6}}, "400 °C": {"log10_of_the_rate_per_s": {"ωB97M-V": -0.9, "PBE0-D3(BJ)": 0.3, "r²SCAN-D4": -0.4, "ωB97M(2)": -1.1, "CCSD(T)": -1.2}, "spread_across_methods_in_powers_of_ten": 1.5, "in_ωB97M-V": {"set_by": "the saddle", "ΔH_kJ_per_mol": 47, "log10_of_the_prefactor_of_exp(−ΔH/RT)_per_s": 2.7}}}, "species": [{"species": "MoI3", "name": "molybdenum triiodide", "formula": "I3Mo", "spin": "quartet", "⟨S²⟩_in_ωB97M-V": 3.789, "spins_tried": ["doublet", "quartet"], "electronic_energies_of_other_low_spins_over_this_one_kJ_per_mol": {"broken-symmetry doublet (a mixture of spins, with ⟨S²⟩ = 1.74 in ωB97M-V)": {"ωB97M-V": 65.9, "PBE0-D3(BJ)": 65.4, "r²SCAN-D4": 53.2, "ωB97M(2)": 66.8}}, "starts_relaxed": {"by the learned potential": 22, "by DFT, until clearly higher": 10}, "in_PBE0-D3(BJ)": {"bonds_to_the_centre": [{"ligand": "I", "count": 3, "distances_Å": {"Mo–I": 2.579}, "bond_order": 1.04, "relaxed_force_constant_N_per_m": 184, "ligand's_intrinsic_charge_e": -0.23}], "angles_degrees": {"I–Mo–I": [120]}, "centre's_charge_e": {"intrinsic": 0.71, "Bader": 1.13}, "centre's_intrinsic_spin_population": 3.08, "dipole_moment_D": 0.0, "highest_filled_level_eV": -6.86, "orbital_gap_eV": 3.0, "zero_point_energy_kJ_per_mol": 5.1, "entropy_at_298_K_J_per_mol_K": 393, "strongest_harmonic_infrared_bands_[cm⁻¹,km/mol]": [[276, 78]], "atoms_Å": "Mo 0.000 0.000 0.000; I -0.528 -0.169 -2.519; I 1.831 1.616 0.831; I -1.308 -1.449 1.685"}}, {"species": "SiH4", "name": "silane", "formula": "H4Si", "smiles": "[SiH4]", "spin": "singlet"}, {"species": "MoHI2", "name": "hydridodiiodomolybdenum", "formula": "HI2Mo", "spin": "quartet", "⟨S²⟩_in_ωB97M-V": 3.783, "spins_tried": ["doublet", "quartet"], "electronic_energies_of_other_low_spins_over_this_one_kJ_per_mol": {"broken-symmetry doublet (a mixture of spins, with ⟨S²⟩ = 1.76 in ωB97M-V)": {"ωB97M-V": 63.6, "PBE0-D3(BJ)": 65.1, "r²SCAN-D4": 57.1, "ωB97M(2)": 63.9}}, "starts_relaxed": {"by the learned potential": 22, "by DFT, until clearly higher": 10}, "in_PBE0-D3(BJ)": {"bonds_to_the_centre": [{"ligand": "H", "count": 1, "distances_Å": {"Mo–H": 1.684}, "bond_order": 0.88, "relaxed_force_constant_N_per_m": 201, "ligand's_intrinsic_charge_e": -0.18}, {"ligand": "I", "count": 2, "distances_Å": {"Mo–I": 2.584}, "bond_order": 1.06, "relaxed_force_constant_N_per_m": 179, "ligand's_intrinsic_charge_e": -0.27}], "angles_degrees": {"H–Mo–I": [108], "I–Mo–I": [123]}, "centre's_charge_e": {"intrinsic": 0.71, "Bader": 1.13}, "centre's_intrinsic_spin_population": 3.1, "dipole_moment_D": 1.54, "highest_filled_level_eV": -6.67, "orbital_gap_eV": 2.85, "zero_point_energy_kJ_per_mol": 18.1, "entropy_at_298_K_J_per_mol_K": 367, "strongest_harmonic_infrared_bands_[cm⁻¹,km/mol]": [[166, 41], [206, 10], [256, 34], [458, 29], [1906, 123]], "atoms_Å": "Mo 0.000 0.000 0.000; H 1.121 -0.941 -0.832; I 0.768 2.465 -0.102; I -0.580 -1.196 2.216"}}, {"species": "SiH3I", "name": "iodosilane", "formula": "H3ISi", "spin": "singlet", "starts_relaxed": {"by the learned potential": 16, "by DFT, until clearly higher": 3}, "in_PBE0-D3(BJ)": {"bonds_to_the_centre": [{"ligand": "H", "count": 3, "distances_Å": {"Si–H": 1.48}, "bond_order": 0.94, "relaxed_force_constant_N_per_m": 289, "ligand's_intrinsic_charge_e": -0.11}, {"ligand": "I", "count": 1, "distances_Å": {"Si–I": 2.44}, "bond_order": 1.01, "relaxed_force_constant_N_per_m": 189, "ligand's_intrinsic_charge_e": -0.18}], "angles_degrees": {"H–Si–H": [110], "H–Si–I": [108]}, "centre's_charge_e": {"intrinsic": 0.5, "Bader": 2.59}, "dipole_moment_D": 1.17, "highest_filled_level_eV": -7.75, "orbital_gap_eV": 6.81, "zero_point_energy_kJ_per_mol": 66.1, "entropy_at_298_K_J_per_mol_K": 271, "strongest_harmonic_infrared_bands_[cm⁻¹,km/mol]": [[364, 26], [898, 351], [939, 84], [2236, 64], [2254, 135]], "atoms_Å": "Si 0.000 0.000 0.000; H -0.075 -1.368 -0.560; H -1.355 0.510 0.305; H 0.696 0.907 -0.940; I 1.277 -0.087 2.078"}}], "run_times": ["search over shapes, conformers and spins, with the learned potential OrbMol-v2, 4 runs (4 to 5 atoms): 10 to 18 s each on 4 vCPUs (AMD EPYC).", "PBE0-D3(BJ) relaxations and vibrations, in the DFT code, 4 runs (4 to 5 atoms): 10 to 8,760 s each on 4 vCPUs (AMD EPYC).", "single points in four functionals, with PBE0's charges and bond orders, in the DFT code, 6 runs (4 to 5 atoms): 12 to 771 s each on 4 vCPUs (AMD EPYC).", "PBE0 single points without and with spin–orbit coupling, in the DFT code, 4 runs (4 to 5 atoms): 2 to 99 s each on 4 vCPUs (AMD EPYC).", "CCSD(T) in a triple-zeta basis, and MP2 in a quadruple-zeta one, in the DFT code (4 atoms): 830 s on 16 vCPUs (AMD EPYC).", "CCSD(T) in a triple-zeta basis, and MP2 in a quadruple-zeta one, in the DFT code (5 atoms): 5 s on 4 vCPUs (AMD EPYC).", "CCSD(T) in a triple-zeta basis, and MP2 in a quadruple-zeta one, in the DFT code, 2 runs (4 to 5 atoms): 5 to 239 s each on 8 vCPUs (AMD EPYC).", "search for the saddle point, with the learned potential OrbMol-v2 (9 atoms): 113 s on 4 vCPUs (AMD EPYC).", "PBE0-D3(BJ) saddle search and vibrations, in the DFT code (9 atoms): 2,292 s on 8 vCPUs (AMD EPYC).", "single points in four functionals, with PBE0's charges and bond orders, in the DFT code (9 atoms): 285 s on 8 vCPUs (AMD EPYC).", "PBE0 single points without and with spin–orbit coupling, in the DFT code (9 atoms): 75 s on 8 vCPUs (AMD EPYC).", "CCSD(T) in a triple-zeta basis, and MP2 in a quadruple-zeta one, in the DFT code, in which at least one calculation stopped for want of memory (9 atoms): 664 s on 16 vCPUs (AMD EPYC).", "CCSD(T) in a triple-zeta basis, and MP2 in a quadruple-zeta one, in the DFT code (9 atoms): 980 s on 32 vCPUs (AMD EPYC)."]}